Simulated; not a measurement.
{"formula": "YPt", "space_group": "Pnma", "property": "relaxed structure and ground state", "method": {"name": "MS2", "program": "VASP 6.6.1", "in_general": "The crystal is relaxed with density functional theory in VASP, a plane-wave PAW code, using MS2, a meta-GGA functional, with spin. DFT starts from a learned potential's guess (PET-MAD or PET-OMat) where that lies near the starting structure, and from the starting structure too where the guess goes far. A few collinear magnetic orders are tried wherever a moment survives, and the relaxation keeps the starting symmetry unless such an order lowers it. All this is at 0 K, for perfectly ordered crystals, without zero-point energy, spin–orbit coupling, a Hubbard U or long-range dispersion forces. VASP gives the energies, forces and stresses, and our own optimiser moves the atoms and the cell, with the stress corrected for the finite cutoff. In our tests, runs on one structure settled in states up to 0.17 eV per atom apart, and volumes were up to 8% too small."}, "structure": {"cell": {"a": 7.034, "b": 4.473, "c": 5.542}, "sites": [["Y", "4c", 0.1817, 0.25, 0.139], ["Pt", "4c", 0.0415, 0.25, 0.649]], "relaxed_in": "MS2", "starting_structure": "a calculated one from the Materials Project", "before_relaxation": {"space_group": "Pnma", "cell": {"a": 7.046, "b": 4.514, "c": 5.552}, "sites": [["Y", "4c", 0.182, 0.25, 0.1396], ["Pt", "4c", 0.0428, 0.25, 0.6529]]}}, "values": {"volume_Å3_per_atom": 21.79, "density_g_per_cm3": 10.82, "formation_energy_eV_per_atom": -1.192, "band_gap_eV": 0.0, "magnetic_order": "none"}, "notes_on_the_results": {"notes": ["Relaxed YPt: space group Pnma, 8 atoms in the primitive cell, 21.79 Å³ per atom, 10.82 g/cm³", "Neighbours: Y has 7 Pt (1 at 2.89, 4 at 2.97 and 2 at 2.99 Å) and 8 Y (4 at 3.69 and 4 at 3.73 Å). Pt has 2 Pt at 2.84 Å and 7 Y (1 at 2.89, 4 at 2.97 and 2 at 2.99 Å).", "Formation energy: −1.192 eV per atom, from hcp Y (space group P6_3/mmc, ferromagnetic in MS2, unlike the real metal) and fcc Pt (space group Fm-3m).", "Magnetism: no moments. No lower state came from starting with parallel or opposed spins.", "Band gap (MS2): none, so it is a metal. The density of states at the Fermi level, averaged over about 0.1 eV, is 0.61 per eV per atom."]}, "run_times": {"this_calculation": ["VASP, MS2 single point, 8 runs (8 atoms, light settings): from 1.8 min (36 k-points, spin-polarised) to 7.6 min (120 k-points, spin-polarised) on 4 vCPUs (AMD EPYC), summing to 43 min.", "VASP, MS2 single point (8 atoms, 240 k-points): 4.5 min on 16 vCPUs (AMD EPYC).", "The learned potential PET-OMat, finite-difference Hessian to precondition DFT's relaxation, 2 runs (8 atoms): 9 to 10 s each on 4 vCPUs (AMD EPYC).", "VASP, MS2 relaxation, 2 runs (8 atoms): 2.9 min (120 k-points, 4 steps) and 4.7 min (240 k-points, 3 steps) on 16 vCPUs.", "VASP, MS2 single point with band energies (8 atoms, 240 k-points, bands at 150 k-points): 8.8 min on 16 vCPUs (AMD EPYC).", "Together these used 8.4 vCPU-hours."]}}